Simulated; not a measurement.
{"formula": "Rb3Cu2Cl7", "space_group": "Ccce", "property": "lattice thermal conductivity", "of": {"temperature_K": 300}, "method": {"name": "the phonons' Boltzmann equation with three-phonon, four-phonon and isotope scattering but none by spins, and wave-like tunnelling between branches, on forces from r²SCAN+rVV10", "program": "The DFT code, phono3py 4.13 and FourPhonon 1.3, with our own scripts for the force constants", "known_error": "In our test of r²SCAN near 300 K on 7 crystals with such strongly damped phonons, it was typically a factor of 1.4 from the measured value, and mostly too low. None of those was a metal or a magnet, or held hydrogen."}, "notes": ["The conductivity is a mean over directions, for the perfect lattice as it is at 0 K, whether or not that survives to this temperature.", "The force constants were fitted to the forces in 58 randomly displaced supercells, with Born charges found by perturbation theory with PBEsol+U, on the crystal as relaxed in that, with a U of 7 eV on Cu.", "The forces are those of the antiferromagnetic state that was calculated, at 0 K. Heat that the spins carry is left out, and so is their scattering of phonons. That scattering would lower the lattice's part, above all where the spins are disordered. In our test at 300 K, MnF₂, MnO and MnTe, and NiO and Fe₂O₃ with a U, came out at 0.7 to 1.4 times their measured conductivities, but Cr₂O₃ at 3.4 times.", "The strongest bonds set the cubic forces' share, which says little of a loosely held atom.", "The carriers' medians are weighted by the heat that each mode carries, and that of the free path needn't be the product of the other two. These medians follow whichever modes still carry the heat, so more scattering can raise them.", "Branches are counted from the lowest at each wavevector.", "The phonons' mesh has 294 wavevectors, and a listed mode's share of the heat is that of all its equivalent wavevectors together. The modes nearest Γ also stand for the longer waves that the mesh misses, so their shares, and those of the lowest frequencies, depend on the mesh. The four-phonon rates are sampled at random, so the lifetime and share of a mode that is scattered mostly that way can be far off.", "Tunnelling between branches is in the conductivity, and is left out of the shares of the heat and of the medians.", "An element's sites are numbered in the order in which the structure lists them.", "The heat capacity and the diffusivity too are the vibrations' alone.", "Wavevectors q are in the reciprocal axes of the conventional cell. After ≡ comes the shortest equivalent one.", "The remaining notes are on the crystal's structure and ground state.", "Without a U, the gap in r²SCAN+rVV10 of a compound with moments on an open d shell can be several times too narrow.", "r²SCAN+rVV10 can choose the wrong magnetic order, or give one to a crystal that really has none."], "caution": "Some of these results are doubtful; see the notes after them.", "values": {"conductivity_W_per_m_K": 0.61, "conductivity_by_axis_W_per_m_K": {"a": 0.64, "b": 0.55, "c": 0.64}, "isotopically_pure_conductivity_W_per_m_K": 0.61, "conductivity_in_100_nm_grains_W_per_m_K": 0.54, "conductivity_by_axis_within_one_100_nm_grain_W_per_m_K": {"a": 0.59, "b": 0.44, "c": 0.58}, "frequency_below_which_heat_is_carried_in_100_nm_grains_cm-1": {"50%": 33, "90%": 105}, "percent_of_heat_by_the_lowest_three_branches_in_100_nm_grains": 69, "lattice_thermal_diffusivity_mm2_per_s": 0.4, "isochoric_heat_capacity_MJ_per_m3_K": 1.54, "heat_carriers": {"median_free_path_nm": 10, "median_speed_km_per_s": 1.8, "median_lifetime_ps": 4.7, "percent_of_heat_capacity_that_carries_half_the_heat": 0.59}, "frequency_below_which_heat_is_carried_cm-1": {"50%": 29, "90%": 91}, "percent_of_heat_by_frequency_cm-1": {"0 to 20": 30, "20 to 40": 36, "40 to 60": 17, "60 to 80": 5, "80 to 100": 3, "100 to 120": 2, "120 to 140": 2, "140 to 160": 1, "over 160": 4}, "percent_of_heat_by_branch": {"1": 27, "2": 26, "3": 21, "4": 5, "5": 2, "6": 1, "7 to 72": 19}, "modes_that_carry_the_most_heat": [{"branch": 2, "at": "q = (0, 1/3, 0)", "equivalent_wavevectors": 2, "frequency_cm-1": 6, "speed_km_per_s": 1.2, "lifetime_ps": 220, "percent_of_heat": 3.9}, {"branch": 3, "at": "q = (0, 1/3, 0)", "equivalent_wavevectors": 2, "frequency_cm-1": 18, "speed_km_per_s": 4.1, "lifetime_ps": 17, "percent_of_heat": 3.5}, {"branch": 1, "at": "q = (0, 1/3, 0)", "equivalent_wavevectors": 2, "frequency_cm-1": 5, "speed_km_per_s": 1.1, "lifetime_ps": 190, "percent_of_heat": 3.0}, {"branch": 3, "at": "q = (1/7, 1/3, 1/7)", "equivalent_wavevectors": 8, "frequency_cm-1": 33, "speed_km_per_s": 3.0, "lifetime_ps": 5.3, "percent_of_heat": 2.8}, {"branch": 3, "at": "q = (0, 1/3, 1/7)", "equivalent_wavevectors": 4, "frequency_cm-1": 25, "speed_km_per_s": 2.8, "lifetime_ps": 8.2, "percent_of_heat": 2.2}, {"branch": 3, "at": "q = (1/7, 1/3, 0)", "equivalent_wavevectors": 4, "frequency_cm-1": 25, "speed_km_per_s": 2.8, "lifetime_ps": 7.9, "percent_of_heat": 2.1}, {"branch": 3, "at": "q = (0, 0, 1/7)", "equivalent_wavevectors": 2, "frequency_cm-1": 22, "speed_km_per_s": 3.2, "lifetime_ps": 8.7, "percent_of_heat": 2.0}, {"branch": 1, "at": "q = (1/7, 1/3, 0)", "equivalent_wavevectors": 4, "frequency_cm-1": 15, "speed_km_per_s": 2.0, "lifetime_ps": 14, "percent_of_heat": 2.0}], "heat_capacity_weighted_anharmonic_linewidth_percent_of_frequency": 7.0, "cubic_forces_at_classical_thermal_displacements_percent_of_harmonic": 26, "four_phonon_percent_of_heat_carrying_phonons_scattering": 17, "tunnelling_percent_of_conductivity": 29}, "structure": {"origin_choice": 2, "cell": {"a": 7.052, "b": 24.9, "c": 7.052}, "sites": [["Rb", "4a", 0, 0.25, 0.25], ["Rb", "8f", 0, 0.0703, 0.25], ["Cu", "8f", 0, 0.6543, 0.25], ["Cl", "4b", 0, 0.25, 0.75], ["Cl", "8f", 0, 0.5603, 0.25], ["Cl", "16i", 0.2255, 0.1572, 0.5245]], "relaxed_in": "r²SCAN+rVV10", "starting_structure": "a measured one from the Crystallography Open Database"}, "ground_state": {"method": "r²SCAN+rVV10", "program": "dft", "energy_above_hull_meV_per_atom": 0, "magnetic_order": "antiferromagnetic"}, "notes_on_the_results": {"notes": ["The conductivity would be 17% higher without four-phonon scattering, and 1% higher in the relaxation-time approximation.", "Our own correction for the longest sound waves, which phono3py's mesh samples poorly, gives 10% of the conductivity.", "The grains' walls are taken to scatter every phonon. The conductivity in grains includes 0.18 W/(m K) of tunnelling, which was calculated again with the walls' scattering added to the modes' widths. The values by axis within one grain include tunnelling.", "Tunnelling isn't calculated again for the mean values without four-phonon scattering and with one isotope of each element, but is held at 0.18 W/(m K).", "By the fitted force constants, the lowest optical mode at Γ is 38 cm⁻¹, moving the atoms mostly along c, with 52% of its kinetic energy on Rb (51% on Rb2), 34% on Cl (18% on Cl3 and 16% on Cl2) and 13% on Cu; and the lowest mode of the waves that double the cell, at the zone-boundary point q = (1, 0, 0) ≡ (0, 1, 0), is 11 cm⁻¹, moving the atoms mostly along c, with 40% of its kinetic energy on Rb (25% on Rb2 and 15% on Rb1), 40% on Cl (23% on Cl3 and 11% on Cl2) and 21% on Cu. Under 40 cm⁻¹ the fit can be off by tens of cm⁻¹, and can hide a weak instability. A mode can be low because its atoms are heavy, so these shares needn't show which atom is held most loosely.", "At 300 K its phonons are strongly damped. Heat then also shifts their frequencies, which is left out, and can change the value by a third or more.", "A separate calculation of its harmonic spectrum, by frozen waves, found no imaginary mode at its own wavevectors."]}, "run_times": {"this_property": ["Drawing of randomly displaced supercells: 2 s on 4 vCPUs (AMD EPYC).", "r²SCAN+rVV10 single point, 62 runs (spin-polarised): from 28 s (96 atoms, 4 k-points) to 2.8 min (120 atoms, 8 k-points) on 16 vCPUs, summing to 66 min.", "PBEsol+U single point, 4 runs (24 atoms, spin-polarised): from 24 s (15 k-points, light settings) to 38 s (24 k-points) on 4 vCPUs (AMD EPYC), summing to 2.0 min.", "PBEsol+U single point, 2 runs (24 atoms, spin-polarised): 24 s (64 k-points) and 32 s (96 k-points) on 16 vCPUs (AMD EPYC).", "PBEsol+U search for the lowest filling of the orbitals, 2 runs (24 atoms, 6 k-points, spin-polarised, light settings): 27 to 48 s each on 4 vCPUs (AMD EPYC).", "PBEsol+U relaxation (24 atoms, 32 k-points, spin-polarised, 6 steps): 32 s on 16 vCPUs (AMD EPYC).", "PBEsol+U single point with band energies, 3 runs (24 atoms, 64 k-points, spin-polarised): from 27 s (bands at 6 k-points) to 75 s (bands at 62 k-points) on 16 vCPUs (AMD EPYC), summing to 2.3 min.", "PBEsol+U DFPT permittivity and Born charges with their ground state (24 atoms, 64 k-points, 256-point k-mesh for the field's response in a reduced basis, spin-polarised): 13 min on 32 vCPUs (AMD EPYC).", "phono3py and FourPhonon, phonon Boltzmann transport with three-phonon scattering and randomly sampled four-phonon processes, after a fit of force constants to given forces (24 atoms, 294 three-phonon q-points): 5.2 min on 16 vCPUs (AMD EPYC).", "Together these used 27 vCPU-hours."]}}